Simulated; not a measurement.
{"formula": "Ba2Eu(AsO4)2", "space_group": "R-3m", "property": "refractive index and optical absorption", "method": {"name": "r²SCAN by independent particles, moved to HSE06's gap, without excitons, local fields, phonons or spin–orbit coupling", "program": "dft", "known_error": "We have no test on magnets, and in our tests on 54 other crystals with direct gaps over 1.2 eV, it missed the refractive index measured below the gap by 3% on average."}, "notes": ["The onsets share the error of HSE06's gap. In our tests on three rock-salt chalcogenides of divalent europium, HSE06's gap was 1 to 1.5 eV narrower than the measured one, and we have no test on its other compounds.", "The remaining notes are on the crystal's structure and ground state.", "r²SCAN can make the volume of a compound of divalent Eu 5% too small.", "r²SCAN puts europium's filled 4f states too high, so the real gap may be much wider than r²SCAN's.", "r²SCAN can choose the wrong magnetic order, or give one to a crystal that really has none."], "caution": "Some of these results are doubtful; see the notes after them.", "values": {"refractive_index_at_long_wavelengths": 1.77, "electronic_permittivity": 3.15, "refractive_index_at_589_nm": 1.8, "refractive_index_at_589_nm_by_polarisation": {"across c": 1.79, "along c": 1.81}, "birefringence_at_long_wavelengths": 0.012, "birefringence_at_589_nm": 0.012, "abbe_number": null, "onset_of_direct_absorption_at_1_per_μm_eV": 3.64, "onset_above_band_gap_eV": 1.04, "onset_of_direct_absorption_at_10_per_μm_eV": 8.1, "direct_absorption_at_589_nm_per_μm": 0, "efficiency_of_an_ideal_solar_cell_0.5_μm_thick_by_direct_absorption_percent": 1.3}, "structure": {"cell": {"a": 5.724, "c": 21.011}, "sites": [["Ba", "6c", 0, 0, 0.2046], ["Eu", "3a", 0, 0, 0], ["As", "6c", 0, 0, 0.4036], ["O", "6c", 0, 0, 0.3239], ["O", "18h", 0.1617, 0.8383, 0.5696]], "relaxed_in": "r²SCAN", "starting_structure": "a calculated one from the Open Quantum Materials Database"}, "ground_state": {"method": "r²SCAN", "program": "dft", "energy_above_hull_meV_per_atom": 42, "magnetic_order": "ferromagnetic", "kind_of_order_is_decided_in_this_method": false}, "notes_on_the_results": {"notes": ["Every transition is moved up by 2.24 eV, which makes the least direct gap 2.61 eV, as in HSE06. That is also its band gap, to within 0.02 eV.", "The transition across r²SCAN's least direct gap, at Γ, is forbidden or nearly so: its Kane energy 2|p|²/m is under 0.01 eV. No transition at that point up to 3.0 eV higher has a mean Kane energy of 1 eV.", "Direct absorption that is under 1 per μm, but can still matter in a thick piece, begins at the least direct gap of 2.61 eV.", "The polarisations' onsets lie close together: their spread, from where one reaches 1 per μm to where all do, is 0.04 eV.", "Up to 10 eV, the mean ε₂, smoothed by 0.1 eV, has peaks of 0.38 at 4.2 eV, 0.49 at 5.1 eV and 5.0 at 9.8 eV.", "The mean index rises by 0.0195 from 656 to 486 nm, for an Abbe number of 40.9, which doesn't count, since the crystal absorbs at or near those wavelengths.", "Sunlight (AM1.5G) offers 5.0 mA/cm² above the band gap of 2.60 eV, of which a film 500 nm thick on a mirror, with no reflection at its front, absorbs 0.7. With only the radiative loss of a perfect absorber with that gap, a film's efficiency would be 1.3%. That is as uncertain as the absorption near the edge.", "The shift exceeds the gap that it corrects, so the strength of the absorption near the edge is uncertain. Where that absorption is strong, the index is uncertain too, even at long wavelengths. In a magnet one shift for all transitions is crude, and those within an ion's own shell, which colour many such crystals, are missing. r²SCAN misplaces the f levels of Eu, so the transitions from or to them are unreliable.", "The remaining notes are on the crystal's structure and ground state.", "The magnetic order is undecided, since the lowest states are too close to rank with confidence.", "The gap depends on the order: in r²SCAN and on the same k-points, another state, with opposed spins and no net moment, has a gap that is 0.06 eV wider."]}, "run_times": {"this_property": ["HSE06 single point with band energies (13 atoms, 49 k-points, bands at 3 k-points, spin-polarised): 19 s on 16 vCPUs (AMD EPYC).", "r²SCAN single point with independent-particle optics (13 atoms, 196 k-points, 125 bands, k·p interpolation between the k-points, spin-polarised): 1.8 min on 4 vCPUs (Intel Xeon).", "r²SCAN single point with independent-particle optics (13 atoms, 196 k-points, 1 k-point for the optics, 38 empty bands, spin-polarised): 1.7 min on 4 vCPUs (Intel Xeon).", "Together these used 19 vCPU-minutes."]}}